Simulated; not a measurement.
{"what": "Modifying a surface, as before an etch: added Cl, on a rearranged form of bare β-Si₃N₄(0001)", "coverage": "6 Cl atoms in the cell, which is 4.0 per nm², or 2 for each (1×1) cell of the unreconstructed face", "series": "The coverage changes, through 4, 6, 8, 14 and 18 in the cell.", "method": "Plane-wave PAW DFT in our DFT code, with a smooth cutoff centred on 570 eV, a Γ-centred 2×2 mesh, a dipole correction, and Gaussian smearing of 0.02 eV, extrapolated to zero. Slabs and gases were relaxed in r²SCAN+rVV10. RPBE, rev-vdW-DF2 and HSE06 are single points on the r²SCAN+rVV10 structures and lattice, and of those only rev-vdW-DF2 has dispersion. The cell keeps the untreated lattice, so a modified layer can be strained. Energies have no zero-point, thermal or spin–orbit terms, and none is a barrier. Each slab's energy had a search for lower electronic states, spin-polarised ones included (a lighter one in HSE06). Each gas is the lowest of a few shapes, in each functional's own lowest spin, which needn't be the measured ground state.", "starting_surface": "H₁₈N₆₀Si₄₅, over 149.9 Å². The slab was cut from the bulk crystal, with five atomic planes. Its lowest layers are held at the bulk's places, and their cut bonds are capped with H. Its top was annealed with the learned potential PET-MAD-S 1.6, and r²SCAN+rVV10 then chose among several forms. This is the cleaved face, whose threefold Si and twofold N atoms have states in the gap. The crystal's own narrow channels run straight through the slab, to its held back. All that, and any count in its name, describes the surface as it was first made. A further search with nothing added, on learned potentials and then in DFT, found a rearranged form, which is the start here. Its energy against the first, in eV a cell, is -1.51 in r²SCAN+rVV10, -1.93 in RPBE and -1.71 in rev-vdW-DF2. Back bonds broken: 3 Si–N. New ones: 9 Si–N. Pairs of tetrahedra that share an edge, which may be unusually reactive: 9, against 0 at first. Atoms other than H, N, O, S and halogens that lie over 1.2 Å from the first places that they best match: 3 Si (up to 2.2 Å). A real surface needn't have this form.", "search": "Basin hopping with short anneals, on the learned potentials PET-MAD-XS and PET-MAD-S (1.6), which have no spin, tried 6,985 structures, with the added atoms on the surface, in its bonds and beneath it. From the lowest, 200 more were tried on another learned potential. In at least one round the lowest there didn't count, as part of its layer had come off or stood too high. The lowest from a search that began on the surface as it was first made was a start and a candidate too. The lowest structures at a neighbouring coverage (after a further search) were also tried here, first on a learned potential. The surface's own atoms could move, but none was added or lost. A structure didn't count if a molecule had come off, if two like added atoms had bonded, if one lay among the held atoms, or if it stood over 6 Å above the starting top. DFT calculated 22 of them and relaxed 14, with PET-MAD-S choosing the optimiser's steps. The lowest in this cell needn't be the real surface's form, nor one that it can reach.", "known_errors": "This surface's values haven't been checked against measurements. On elemental metals, r²SCAN+rVV10 overbound 14 measured adatoms by a mean 12% of their bonds (0.41 eV), and RPBE erred by 5%. Against nine measured enthalpies of reactions among main-group gases, the bare electronic energies were off by a mean 2% (0.16 eV) in r²SCAN+rVV10, 8% in RPBE, 5% in rev-vdW-DF2 and 2% in HSE06. Against four of tungsten's fluorides, which also lack spin–orbit coupling, r²SCAN+rVV10 overbound by a mean 7% (0.9 eV). Removal energies haven't been checked against measurements, and aren't etch rates. They can jump by several eV between coverages, with how well the hole heals. Of about 1,600 whose remaining atoms another calculation also reached, a fifth were over 10% lower with the rest in its lowest known form. RPBE's removal energies can be far below the others'. In one test each on Si, TiN and HfO₂, relaxing the slabs in RPBE at its own volume raised them by 1, 5 and 19% (up to 0.65 eV), which closed under a fifth of that difference. A second search, twice as hard and from another seed, ended over 0.05 eV a cell above or below the first in 3 of 78 plain overlayers, and in 33 of 76 rebuilt layers. Those 33 differed by a median 3% of the mean reaction energy (0.04 eV), and four by over 10%. On the same structures and one k-point, VASP differed from our DFT code by a mean 0.7% in both 173 reaction energies (0.01 eV) and 100 removal energies (0.03 eV). Lower structures can still have been missed. A rebuilt layer's shift of levels depends on the structure that its search ended in, which all the methods share. In 76 such layers a second search moved it by a mean 22% (0.24 eV) in r²SCAN+rVV10, and by up to 2 eV, with a change of sign. It moved 78 plain overlayers' shifts by a mean 4%, and seven of those by 0.05 to 0.5 eV.", "lowest_structure_in_r²SCAN+rVV10": "Back bonds broken in the cell: 13. Added atoms that lie beneath a neighbour: 0. Atoms other than H, N, O, S and halogens that lie over 1.2 Å from the starting places that they best match: 5 Si (up to 2.7 Å). New bonds among the surface's own atoms: 8 Si–N and 1 N–N. These changes count from the rearranged start. Of the back bonds of the surface as it was first made it breaks fewer (4), so some may only undo that rearrangement. At least one group is held only by a long bond or hydrogen bond, which the counts of bonds, here and in the removals, can leave out. Formed, and still on the surface: 1 N₂.", "reaction_energies_eV (negative is downhill)": [{"reaction": "1/2 Cl₂(g) → Cl(surface)", "mean_from_the_starting_surface": {"r²SCAN+rVV10": -2.52, "RPBE": -1.92, "rev-vdW-DF2": -2.3, "HSE06": -2.25}, "methods_on_its_sign": "they agree", "mean_from_4_to_6_in_the_cell": {"r²SCAN+rVV10": -2.86, "RPBE": -2.37, "rev-vdW-DF2": -2.68, "HSE06": -2.64}}, {"reaction": "Cl(g) → Cl(surface)", "mean_from_the_starting_surface": {"r²SCAN+rVV10": -3.83, "RPBE": -3.22, "rev-vdW-DF2": -3.71, "HSE06": -3.55}, "methods_on_its_sign": "they agree"}, {"reaction": "HCl(g) → Cl(surface) + 1/2 H₂(g)", "mean_from_the_starting_surface": {"r²SCAN+rVV10": -1.56, "RPBE": -1.02, "rev-vdW-DF2": -1.43, "HSE06": -1.27}, "methods_on_its_sign": "they agree"}], "taking_off_an_atom": {"about": "The energy to take one atom of the surface into the gas, alone or with ligands from within 5 Å. PET-MAD-S ranked up to 12 unlike atoms that have enough within that reach, mostly with only their own and the nearest others, and DFT relaxed what the easiest of those left behind. That had no further search, so each value is an upper bound on its reaction's energy in this cell. A lone atom was taken from a modified site. Bonds and moves are net changes, since a like atom can drop into the hole. Only these products were tried.", "from_this_surface": [{"leaves_as": "SiCl₄(g)", "its_unpaired_electrons_in_r²SCAN+rVV10": 0, "energy_eV": {"r²SCAN+rVV10": 8.39, "RPBE": 5.89, "rev-vdW-DF2": 7.83, "HSE06": 7.62}, "methods_on_the_sign": "they agree", "bonds_cut": {"Si–N": 4, "Si–Cl": 4}, "net_bonds_gained_by_the_rest": {"Si–N": -1}, "its_ligands": "It had none of its 4 ligands, and took 4 from other atoms.", "atoms_tried": 4, "largest_move_of_the_rest_Å": 0.66}]}, "the_modified_layer": {"about": "All in r²SCAN+rVV10, as means over each group. For the surface's own atoms, two numbers are the values before and after the modification. Bonds are judged by distance. A back bond joins two of the starting surface's atoms, other than H and terminal groups, and counts as broken once it's 25% longer, its N is within 1.2 Å of another, or another atom has gone into it. ICOHP (more negative for a stronger covalent bond, and not a bond energy) and the bond order ICOBI come from our DFT code's own, still provisional projection, and compare only between bonds of the same elements. Bader's charges are left out where their basins are in doubt. Löwdin's depend on the projection, and show only trends.", "added_atoms": [{"atoms": "6 Cl, bonded to 1 Si", "height_over_those_Å": 1.69, "Bader_charge_e": -0.78, "Löwdin_charge_e": -0.2, "Cl–Si": {"length_Å": 2.036, "range_Å": [2.02, 2.09], "ICOHP_eV": -7.97, "ICOBI": 0.9}}], "lowest_and_highest_added_atom_over_the_starting_top_Å": [-0.02, 1.25], "mean_distance_to_the_nearest_like_added_atom_Å": {"Cl": 3.71}, "the_surface's_atoms": [{"atoms": "6 Si, bonded to 1 Cl of the added atoms", "rise_Å": 0.16, "Bader_charge_e": [3.11, 3.16], "change_of_Löwdin_charge_e": -0.09, "back_bonds_an_atom": {"before": 3.7, "kept": 2.7, "broken": 1.0, "new": {"N": 0.3}}, "kept_back_bonds": {"to": "N", "length_Å": [1.722, 1.723], "ICOHP_eV": [-8.48, -7.96], "ICOBI": [0.892, 0.787]}}], "broken_back_bonds_in_the_cell": 13}, "levels_eV": {"about": "The edges are the highest filled and lowest empty levels on the mesh, from the vacuum over the top face. The whole slab's are often states of its untreated back, so the upper half's take only levels with a third or more of their weight above about the starting slab's middle, and can jump by 1 eV or more as a level crosses that share. They are a thin slab's, which may be surface states, and aren't the bulk's ionisation energy or electron affinity.", "edges": {"r²SCAN+rVV10": {"before": {"whole_slab": [-6.38, -3.11], "upper_half": [-6.38, -3.11]}, "after": {"whole_slab": [-5.98, -4.63], "upper_half": [-5.98, -4.63]}}, "HSE06": {"before": {"whole_slab": [-6.97, -2.82], "upper_half": [-6.97, -2.82]}, "after": {"whole_slab": [-6.53, -4.14], "upper_half": [-6.53, -4.14]}}}, "rise_of_the_vacuum_level_over_the_held_atoms'_potential": {"r²SCAN+rVV10": 0.16, "RPBE": 0.18, "rev-vdW-DF2": 0.14, "HSE06": 0.15}}, "other_structures": {"others_that_r²SCAN+rVV10_relaxed_to_within_0.01_to_0.2_eV_a_cell": 4, "some_with_other_sites_or_bonds (which needn't be the next lowest)": [{"r²SCAN+rVV10_energy_above_this_one_eV_a_cell": 0.09, "added_atoms": "6 Cl bonded to 1 Si. Broken bonds of the surface's own: 13. New ones: 8."}]}, "structure": {"about": "Relaxed in r²SCAN+rVV10, in Cartesian Å, and without its 60 deepest atoms.", "cell": [[13.158, 0.0, 0.0], [-6.579, 11.395, 0.0], [0.0, 0.0, 27.0]], "added": ["Cl -1.68 8.59 10.74", "Cl 6.23 8.86 10.74", "Cl -0.26 5.11 10.73", "Cl 11.58 1.01 10.70", "Cl 4.91 4.91 10.69", "Cl -4.42 10.81 9.47"], "others": ["N 1.94 7.26 10.23", "N 8.84 0.34 9.34", "N -4.32 7.87 9.28", "N 2.29 4.13 9.24", "N 2.18 6.97 9.19", "Si 10.56 0.31 9.10", "Si -2.62 7.92 9.08", "Si 7.19 8.19 9.08", "Si 3.99 4.12 9.07", "N 8.72 3.04 9.06", "Si 0.61 4.38 9.06", "Si 7.94 1.65 8.86", "N 4.01 2.43 8.82", "N 0.28 10.11 8.80", "N 3.90 10.03 8.80", "N -2.61 6.22 8.79", "N 6.89 6.51 8.74", "N 0.34 2.72 8.72", "Si 1.94 10.14 8.68", "Si 8.71 6.25 8.64", "Si 2.15 2.47 8.63", "N 4.46 7.55 7.71", "Si -0.93 10.02 7.66", "N 0.13 5.33 7.66", "N 6.67 9.09 7.66", "N -2.08 11.36 7.64", "N -2.11 3.77 7.64", "Si 4.92 9.26 7.63", "N 11.16 1.03 7.62", "N 6.75 1.55 7.62", "Si 4.99 1.61 7.61", "N -2.06 8.66 7.61", "N 4.57 4.85 7.60", "Si 5.63 6.23 7.60", "Si -0.99 2.45 7.60", "Si 9.30 3.58 7.59", "Si -1.66 5.43 7.58", "Si -3.78 11.20 7.52", "N 2.06 8.92 7.39", "Si 2.82 7.46 7.37", "N 2.09 1.34 7.36", "N 8.65 5.14 7.35", "N 8.78 0.02 6.25", "N 2.20 3.82 6.25", "N -4.39 7.63 6.24", "Si 7.68 9.01 6.18", "Si 1.10 5.18 6.17", "Si -2.63 7.85 6.15", "Si 10.54 0.24 6.15", "Si 3.97 4.03 6.14", "N -4.38 10.36 6.13", "Si 7.71 1.42 6.12", "N 2.21 6.53 6.10", "N 8.80 2.76 6.10", "N 4.63 2.43 6.09", "N 4.60 10.02 6.08", "N -1.96 6.25 6.07", "N -0.20 10.01 6.05", "Si 1.49 9.82 6.05", "N -0.18 2.42 6.05", "N 6.39 6.23 6.05", "Si 1.52 2.22 6.04", "Si 8.10 6.03 6.04"]}, "run_times": ["r²SCAN+rVV10 relaxation of the starting surface in our DFT code, with other functionals' single points, 2 runs (123 atoms): 472 to 1,099 s each on 16 vCPUs (AMD EPYC, Intel Xeon).", "r²SCAN+rVV10 relaxations of a gas in our DFT code, with other functionals' single points, 5 runs (1 to 5 atoms): 29 to 291 s each on 8 vCPUs (AMD EPYC).", "relaxations with the treatment undone, on the learned potential PET-MAD-S (1.6): 60 s on 16 vCPUs (Intel Xeon).", "HSE06 single points in our DFT code, from r²SCAN+rVV10's states, 2 runs (123 to 129 atoms): 32 to 49 s each on one H100.", "basin hopping on the learned potentials PET-MAD-XS and PET-MAD-S (1.6), 4 runs (129 atoms): 1,626 to 2,247 s each on 16 vCPUs (AMD EPYC, Intel Xeon).", "random changes to structures, with no calculation: 8 s on 4 vCPUs (AMD EPYC).", "relaxations with a learned potential, and not DFT, 2 runs (129 atoms): 3 to 25 s each on one shared H100.", "r²SCAN+rVV10 relaxations of a coverage's candidates in our DFT code, with other functionals' single points, 2 runs (129 atoms): 548 to 3,748 s each on 16 vCPUs (AMD EPYC).", "r²SCAN+rVV10 relaxations of the surfaces that products leave behind, in our DFT code, with other functionals' single points (124 atoms): 1,138 s on 16 vCPUs (Intel Xeon)."]}